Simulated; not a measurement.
{"formula": "ZnCr2S4", "space_group": "Fd-3m", "property": "the electronic and static permittivities, Born charges and optical vibrations at Γ", "method": {"name": "the dielectric response, starting from the crystal as relaxed in r²SCAN+D4", "program": "our DFT code", "run_in": "r²SCAN+D4, with HSE06's ε∞", "as_run": ["Our DFT code calculated the vibrations at Γ and the Born charges in r²SCAN+D4, from the forces and the Berry phases with atoms moved, for the relaxed crystal, in its magnetic order. Perturbation theory here doesn't take that functional with spin, so the electronic permittivity is HSE06's, on the same structure. In our tests HSE06's electronic permittivity was 5% below the measured one in MnO, and 7 to 25% below PBEsol+U's in four oxides."], "by_quantity": ["birefringence: HSE06, on the structure from r²SCAN+D4, of the electrons alone, at long wavelengths; in size", "electronic permittivity: HSE06, on the structure from r²SCAN+D4", "refractive index: HSE06, on the structure from r²SCAN+D4, of the electrons alone, at long wavelengths"], "in_general": "Perturbation theory gives the electronic permittivity and, except in most magnets, the Born charges. Where it can't take the ground state's functional, another stands in. Harmonic vibrations give the ions' part. Against measurements, r²SCAN's electronic permittivity was typically 5% off (HSE06's 2%), at worst 31% high or 66% low, and the top frequency 3%. Across 120 crystals, r²SCAN's static permittivity was typically 4% off below 20, and 21% above. Our DFT code gives the electrons' response and force constants. A repeat uses VASP. Our own scripts take slopes where runs give only forces or Berry phases, impose symmetry and sum rules, find the modes, and apply Gonze and Lee's formulas."}, "notes": ["Our DFT code calculated the vibrations at Γ and the Born charges in r²SCAN+D4, from the forces and the Berry phases with atoms moved, for the relaxed crystal, in its magnetic order. Perturbation theory here doesn't take that functional with spin, so the electronic permittivity is HSE06's, on the same structure. In our tests HSE06's electronic permittivity was 5% below the measured one in MnO, and 7 to 25% below PBEsol+U's in four oxides."], "structure": {"origin_choice": 2, "cell": {"a": 9.961}, "sites": [["Zn", "8a", 0.125, 0.125, 0.125], ["Cr", "16d", 0.5, 0.5, 0.5], ["S", "32e", 0.2594, 0.2594, 0.2594]], "relaxed_in": "r²SCAN+D4", "starting_structure": "a measured one from the Crystallography Open Database"}, "values": {"electronic_permittivity": "7.44 (in HSE06, on the structure from r²SCAN+D4)", "static_permittivity": 10.1, "refractive_index": "2.728 (in HSE06, on the structure from r²SCAN+D4)", "birefringence": "0 (in HSE06, on the structure from r²SCAN+D4)", "lowest_optical_vibration_at_Γ_in_cm⁻¹": "131 (in r²SCAN+D4)", "highest_vibration_at_Γ_without_the_longitudinal_shift_in_cm⁻¹": "394 (in r²SCAN+D4)", "highest_vibration_at_Γ_with_the_longitudinal_shift_in_cm⁻¹": 400}, "notes_on_the_results": {"notes": ["Electronic permittivity ε∞, with the ions held: 7.44. Well below the gap and above the vibrations, the mean gives a refractive index of 2.728.", "Born charges in e, as means over directions: Zn +2.20, Cr +2.28 (principal values +1.68, +1.68 and +3.47), S −1.69.", "Static permittivity, with the ions free and the cell held: 10.1. Of the 2.66 that the ions add to the mean, 1.60 comes from the vibration at 334 cm⁻¹ (kinetic energy 53% Cr and 47% S), 0.45 from that at 377 cm⁻¹ (62% S and 37% Cr) and 0.43 from that at 131 cm⁻¹ (53% Zn, 24% Cr and 23% S). The polar vibrations' mean frequency, weighted by what each adds and taken over inverse squares, is 242 cm⁻¹.", "Optical vibrations at Γ, without the longitudinal shift, in cm⁻¹: 131* (×3), 134 (×3), 140 (×3), 213 (×2), 248 (×3), 258* (×3), 261 (×2), 296 (×3), 311 (×3), 313, 316 (×2), 334* (×3), 352 (×3), 377* (×3), 386, 394. Those marked * are infrared-active. The lowest one's kinetic energy is 53% Zn, 24% Cr and 23% S, and the highest one's 100% S. With the field that a long polar wave brings, the highest frequency in any direction is 400 cm⁻¹, and that vibration's kinetic energy is 59% S and 37% Cr.", "For comparison, the crystal was relaxed again and calculated wholly in PBEsol, with a U of 2.8 eV on Cr, without dispersion forces. Its volume there is 0.2% smaller. That gives a mean electronic permittivity of 9.45 and a static one of 11.5, with the lowest vibration at 126 cm⁻¹."]}, "run_times": {"this_calculation": ["Our DFT code, r²SCAN+D4 finite-difference Γ-point phonons with their ground state (14 atoms, 5×5×5 k-mesh, spin-polarised): 47 s on 16 vCPUs (AMD EPYC).", "Our DFT code, r²SCAN+D4 single point with Berry-phase polarisation (14 atoms, 6×6×6 k-mesh, spin-polarised): 53 s on 4 vCPUs (AMD EPYC).", "Our DFT code, r²SCAN+D4 single point with Berry-phase polarisation, 4 runs (14 atoms, 6×6×6 k-mesh, spin-polarised): 52 to 97 s each on 16 vCPUs, summing to 5.6 min.", "Our DFT code, HSE06 single point (14 atoms, 3×3×3 k-mesh, spin-polarised): 11 s on 16 vCPUs (AMD EPYC).", "Our DFT code, HSE06 DFPT permittivity and Born charges with their ground state (14 atoms, 3×3×3 k-mesh, 6×6×6 k-mesh for the field's response in a reduced basis, 2×2×2 k-mesh for the exact exchange in that response, spin-polarised): 4.9 min on 32 vCPUs (AMD EPYC).", "Our DFT code, PBEsol+U single point, 2 runs (14 atoms, spin-polarised): 6 s (4×4×4 k-mesh) and 9 s (6×6×6 k-mesh) on 4 vCPUs (AMD EPYC).", "Our DFT code, PBEsol+U relaxation (14 atoms, 4×4×4 k-mesh, spin-polarised, 4 steps): 9 s on 4 vCPUs (AMD EPYC).", "Our DFT code, PBEsol+U single point with band energies, 2 runs (14 atoms, 6×6×6 k-mesh, spin-polarised): 9 s (bands at 2 k-points) and 13 s (bands at 20 k-points) on 4 vCPUs (AMD EPYC).", "Our DFT code, PBEsol+U DFPT Γ-point phonons, permittivity and Born charges with their ground state (14 atoms, 5×5×5 k-mesh, 8×8×8 k-mesh for the field's response in a reduced basis, spin-polarised): 2.4 min on 16 vCPUs (AMD EPYC).", "Together these used 5.1 vCPU-hours."]}}